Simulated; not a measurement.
{"formula": "Y2MgAu4Zn3", "space_group": "P-4m2", "property": "electric field gradients and quadrupole couplings", "method": {"name": "r²SCAN", "program": "dft", "known_error": "These runs use's own PAW data, which differ from the ground state's."}, "notes": ["The gradients are for atoms at rest. Vzz is the tensor's principal value of largest size. A coupling is the size of eQVzz/h, for the isotope's tabulated quadrupole moment Q (Stone, IAEA, INDC(NDS)-0833, 2021). A site's number counts its element's sites in the structure's order.", "Spin–orbit coupling is left out, which can move the gradients at and beside Au. In our tests it moved some heavy elements' by next to nothing, and Bi's in Bi₂Se₃ by over half."], "caution": "Some of these results are doubtful; see the notes after them.", "structure": {"cell": {"a": 4.127, "c": 11.576}, "sites": [["Y", "2g", 0, 0.5, 0.259], ["Mg", "1a", 0, 0, 0], ["Au", "1c", 0.5, 0.5, 0.5], ["Au", "1d", 0, 0, 0.5], ["Au", "2g", 0, 0.5, 0.8505], ["Zn", "1b", 0.5, 0.5, 0], ["Zn", "2g", 0, 0.5, 0.6344]], "relaxed_in": "r²SCAN", "starting_structure": "a calculated one from the Alexandria database"}, "values": {"sites": {"Y": {"Vzz_1e21_V_per_m2": 4.49, "asymmetry": 0.23}, "Mg": {"Vzz_1e21_V_per_m2": -1.01, "asymmetry": 0.0, "isotope": "25Mg", "quadrupole_coupling_size_MHz": 4.87, "highest_NQR_line_MHz": 1.46}, "Au1": {"Vzz_1e21_V_per_m2": -5.25, "asymmetry": 0.0, "Vzz_axis": "along c", "isotope": "197Au", "quadrupole_coupling_size_MHz": 69.4, "highest_NQR_line_MHz": 34.7}, "Au2": {"Vzz_1e21_V_per_m2": -4.88, "asymmetry": 0.0, "Vzz_axis": "along c", "isotope": "197Au", "quadrupole_coupling_size_MHz": 64.5, "highest_NQR_line_MHz": 32.2}, "Au3": {"Vzz_1e21_V_per_m2": -13.8, "asymmetry": 0.46, "Vzz_axis": "along c (towards a neighbouring Zn)", "isotope": "197Au", "quadrupole_coupling_size_MHz": 182, "highest_NQR_line_MHz": 94.4}, "Zn1": {"Vzz_1e21_V_per_m2": -2.75, "asymmetry": 0.0, "isotope": "67Zn", "quadrupole_coupling_size_MHz": 8.11, "highest_NQR_line_MHz": 2.43}, "Zn2": {"Vzz_1e21_V_per_m2": -3.09, "asymmetry": 0.04, "isotope": "67Zn", "quadrupole_coupling_size_MHz": 9.11, "highest_NQR_line_MHz": 2.73}}}, "ground_state": {"method": "r²SCAN", "program": "dft", "energy_above_hull_meV_per_atom": 77, "magnetic_order": "none"}, "notes_on_the_results": {"notes": ["By Löwdin's projections in the DFT code, Au1's d orbitals hold 9.74 electrons, and dxy + dx²−y² − (dxz + dyz)/2 − dz² is +0.01, with z along the axis of Vzz; Au2's d orbitals hold 9.74 electrons, and dxy + dx²−y² − (dxz + dyz)/2 − dz² is +0.01, with z along the axis of Vzz; Au3's d orbitals hold 9.72 electrons, and dxy + dx²−y² − (dxz + dyz)/2 − dz² is 0.00, with z along the axis of Vzz. These counts move charge from anions to cations, so they compare only between sites with like neighbours, and to about 0.03 electron. A positive imbalance makes Vzz more positive, but uneven p orbitals, which aren't counted, often outweigh it.", "The gradient at Au1, Au2 and Au3 is less sure than the known error says. Those of linear gold(I) were 11 to 38% too small, and those of square-planar gold(III) up to 1.9 mm/s off, most of all where the measured one is near zero.", "At Y, Mg, Zn1 and Zn2, a coarser mesh of k-points may change the gradient by up to a quarter, or by 0.04 × 10²¹ V/m² where it is small."]}, "run_times": {"this_property": ["r²SCAN single point with electric field gradients (10 atoms, 1,960 k-points): 3.6 min on 4 vCPUs (Intel Xeon).", "r²SCAN single point with electric field gradients on a coarser k-mesh as a check (10 atoms, 968 k-points): 37 s on 4 vCPUs (Intel Xeon).", "r²SCAN single point (10 atoms, 432 k-points): 59 s on 4 vCPUs (Intel Xeon).", "Together these used 21 vCPU-minutes."]}}